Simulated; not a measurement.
{"formula": "LiGaO2", "space_group": "Pna2_1", "property": "surface energy and band edges", "of": {"face": "(1 1 0)", "terminations": ["half a plane of Li, with O at 0.09 Å beneath it as cut", "half a plane of Li, with LiO at 0.67 Å beneath it as cut"]}, "method": {"name": "r²SCAN on a slab", "program": "our DFT code"}, "notes": ["The cut leaves half of one plane on each side, and a face that ends in a whole plane can have very different values.", "The cut breaks 12.0 Li–O (1.96 to 1.98 Å) and 4.8 Ga–O (1.84 to 1.85 Å) bonds per nm², for the two new faces together.", "The slab's two sides differ, so its energy and stress are their means, and any pair of numbers is in the order of the terminations.", "The slab is bare and stoichiometric. A learned potential (PET-OMat) chose its cut.", "The remaining notes are on the crystal's structure and ground state.", "The gap in r²SCAN is typically 20 to 30% too narrow, by our tests."], "caution": "Some of these results are doubtful; see the notes after them.", "values": {"mean_surface_energy_J_per_m2": null, "ionisation_energy_eV": null, "electron_affinity_eV": null}, "structure": {"cell": {"a": 5.395, "b": 6.351, "c": 5.008}, "sites": [["Li", "4a", 0.0821, 0.1244, 0], ["Ga", "4a", 0.0827, 0.6261, -0.0043], ["O", "4a", 0.0699, 0.6133, 0.6259], ["O", "4a", 0.0912, 0.1375, 0.6052]], "relaxed_in": "r²SCAN", "starting_structure": "a measured one from the Crystallography Open Database", "slab": {"atoms": 160, "thickness_A": 20.6, "surface_cell": {"a": 8.33, "b": 10.02, "gamma": 90.0}}}, "ground_state": {"method": "r²SCAN", "program": "our DFT code", "energy_above_hull_meV_per_atom": 0, "magnetic_order": "none"}, "notes_on_the_results": {"notes": ["As cut, the slab has an electric field inside, from a polar cut or from charge that passes between its sides, and it wasn't relaxed. Another termination of this face needn't have one. Such a field tilts a slab's levels, and makes its energy depend on its thickness. So its figures are unreliable, and none is given as a value.", "The remaining notes are on the crystal's structure and ground state.", "Only estimates put some other structures of this formula higher, so one may still be lower. They rest partly on a stored DFT result in ABINIT's r²SCAN, shifted by a fit to the scale of our DFT code's r²SCAN, and partly on a structure that a learned potential relaxed, and DFT didn't."], "on_the_method": {"known_error": "None applies, since it gives no value."}}, "run_times": {"this_property": ["The learned potential PET-OMat, first guess at the structure, which DFT may not use (16 atoms): 9 s on 4 vCPUs (AMD EPYC).", "The learned potential PET-OMat, screening and relaxations of candidate slabs, 4 runs (at most 128 atoms): from 47 s (1 face) to 10 min (13 faces) on 16 vCPUs (AMD EPYC), summing to 16 min.", "Our DFT code, r²SCAN relaxation in a fixed cell, 2 runs (32 atoms, 12 k-points, cell with vacuum): 31 s (4 steps) and 31 s (5 steps) on 4 vCPUs (AMD EPYC).", "Our DFT code, r²SCAN single point, 5 runs: from 7 s (16 atoms, 4×4×4 k-mesh) to 44 s (32 atoms, 16 k-points, cell with vacuum) on 4 vCPUs, summing to 97 s.", "Our DFT code, r²SCAN single point (32 atoms, 672 k-points): 6 s on one H100 GPU.", "Our DFT code, r²SCAN relaxation in a fixed cell, 6 runs (cell with vacuum): from 13 s (32 atoms, 12 k-points, 5 steps) to 34 s (80 atoms, 8 k-points, 5 steps) on 16 vCPUs (AMD EPYC), summing to 2.1 min.", "Our DFT code, r²SCAN single point, 12 runs: from 14 s (48 atoms, 12 k-points, cell with vacuum) to 9.3 min (160 atoms, 42 k-points, cell with vacuum) on 16 vCPUs (AMD EPYC), summing to 18 min.", "Our DFT code, r²SCAN single point, 7 runs: from 10 s (16 atoms, 72 k-points) to 38 s (32 atoms, 16 k-points, cell with vacuum) on 4 vCPUs, summing to 2.7 min.", "Our DFT code, r²SCAN single point with band energies, 4 runs (cell with vacuum): from 31 s (48 atoms, 16 k-points, bands at 28 k-points) to 78 s (80 atoms, 12 k-points, bands at 22 k-points) on 16 vCPUs (AMD EPYC), summing to 3.1 min.", "Our DFT code, r²SCAN single point with band energies, 2 runs (16 atoms, bands at 1 k-point): 7 s (36 k-points) and 8 s (54 k-points) on 4 vCPUs.", "Our DFT code, HSE06 single point with band energies (16 atoms, 36 k-points, bands at 1 k-point): 15 s on 16 vCPUs (AMD EPYC).", "Our DFT code, HSE06 single point, 4 runs (cell with vacuum): from 25 s (32 atoms, 6 k-points) to 56 s (48 atoms, 6 k-points) on 16 vCPUs (AMD EPYC), summing to 2.4 min.", "Together these used 12 vCPU-hours and 6 s of an H100.", "These runs were for 8 cuts of its faces together."]}}